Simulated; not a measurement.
{"formula": "ZrRhP", "space_group": "P2_1/m", "property": "relaxed structure and formation energy", "method": {"name": "r²SCAN", "program": "dft", "known_error": "On compounds other than oxides and halides in our tests, it missed measured formation enthalpies by 0.06 eV per atom and volumes by 1.6% on average. Its competing phases and elements may have used any of our builds. Put on one zero, their energies agreed within 0.13 meV per atom in nine of ten, but about one magnetic run in fifty ended in another state."}, "notes": ["A learned potential took the relaxation's first steps, and DFT finished it. No distortion of lower symmetry was looked for, except any that an order of spins or orbitals brings, so the crystal may be unstable against one.", "The hull is built from a list of measured and predicted phases of these elements, in the same method. Most of those were relaxed by a learned potential and then loosely by DFT, which in a few left the potential's cell as it was.", "In our tests the cohesive energies of 22 transition metals missed by 0.4 eV per atom on average, and a compound carries its elements' errors in proportion.", "The states at the Fermi level are averaged over about 0.1 eV.", "A label such as Zr1 counts that element's sites, in the structure's order.", "The formation energy is relative to ω-Zr (lower in r²SCAN than its usual form), fcc Rh and black P (measured enthalpies usually start from red P or else from white P, which lies higher)."], "values": {"formation_energy_eV_per_atom": -1.376, "energy_above_hull_meV_per_atom": 19, "cohesive_energy_eV_per_atom": 6.22, "band_gap_eV": 0.0, "states_at_fermi_level_per_eV_per_atom": 0.28, "unenhanced_sommerfeld_coefficient_mJ_per_K2_per_mol_of_atoms": 0.66, "density_g_per_cm3": 8.13, "volume_Å3_per_atom": 15.32, "magnetic_order": "none", "dimensions_of_bonding": 3, "is_polar": false, "nearest_neighbours_Å": {"Rh–P": 2.41, "Zr–P": 2.67}, "neighbours": {"Zr1": "5 P (1 at 2.67, 2 at 2.74 and 2 at 2.75 Å), 7 Rh (3 at 2.90, 2 at 2.93 and 2 at 3.06 Å) and 3 Zr (1 at 3.38, 1 at 3.39 and 1 at 3.40 Å) [1 more P at 3.68 Å]", "Zr2": "5 P (3 at 2.71 and 2 at 2.73 Å), 5 Rh (2 at 2.91, 2 at 2.97 and 1 at 3.06 Å) and 5 Zr at 3.31 to 3.44 Å", "Zr3": "5 P (1 at 2.70, 2 at 2.71 and 2 at 2.75 Å), 6 Rh at 2.89 to 3.18 Å and 4 Zr (2 at 3.29, 1 at 3.39 and 1 at 3.44 Å)", "Rh1": "4 P (1 at 2.41, 1 at 2.45 and 2 at 2.50 Å), 3 Rh (1 at 2.78 and 2 at 2.80 Å) and 5 Zr (2 at 2.89, 2 at 2.93 and 1 at 2.97 Å) [RhP₄ tetrahedron, angles 99 to 118°]", "Rh2": "4 P (2 at 2.44, 1 at 2.45 and 1 at 2.55 Å), 2 Rh at 2.85 Å and 6 Zr (3 at 2.90, 2 at 2.97 and 1 at 3.06 Å) [RhP₄ tetrahedron, angles 99 to 117°]", "Rh3": "4 P (1 at 2.41, 1 at 2.49 and 2 at 2.51 Å), 1 Rh at 2.78 Å and 7 Zr at 2.91 to 3.18 Å [RhP₄ tetrahedron, angles 98 to 116°]", "P1": "5 Rh (1 at 2.45, 2 at 2.50 and 2 at 2.51 Å) and 4 Zr (1 at 2.67, 1 at 2.70 and 2 at 2.71 Å)", "P2": "3 Rh (2 at 2.41 and 1 at 2.45 Å) and 6 Zr (2 at 2.73, 2 at 2.74 and 2 at 2.75 Å) [PRh₃Zr₆ tricapped trigonal prism]", "P3": "4 Rh (2 at 2.44, 1 at 2.49 and 1 at 2.55 Å) and 5 Zr (3 at 2.71 and 2 at 2.75 Å)"}, "lowest_mixture_of_other_formulas": [{"formula": "ZrP", "space_group": "P6_3/mmc", "share_of_atoms": 0.518, "formation_energy_eV_per_atom": -1.557, "structure_is_from": "the Materials Project"}, {"formula": "Zr4Rh12P", "space_group": "Im-3m", "share_of_atoms": 0.315, "formation_energy_eV_per_atom": -0.826, "structure_is_by_analogy": true}, {"formula": "Rh2P", "space_group": "Fm-3m", "share_of_atoms": 0.167, "formation_energy_eV_per_atom": -0.844, "structure_is_from": "the Materials Project"}], "energy_above_that_mixture_meV_per_atom": -168}, "structure": {"cell": {"a": 6.481, "b": 3.823, "c": 11.131, "beta": 90.36}, "sites": [["Zr", "2e", 0.029, 0.25, 0.2095], ["Zr", "2e", 0.5297, 0.25, 0.1201], ["Zr", "2e", 0.6555, 0.25, 0.4212], ["Rh", "2e", 0.0099, 0.25, 0.5919], ["Rh", "2e", 0.1463, 0.25, 0.9581], ["Rh", "2e", 0.6303, 0.25, 0.7066], ["P", "2e", 0.2388, 0.25, 0.4171], ["P", "2e", 0.266, 0.25, 0.75], ["P", "2e", 0.7589, 0.25, 0.9176]], "relaxed_in": "r²SCAN", "before_relaxation": {"source": "a calculated one from the Alexandria database", "space_group": "P2_1/m", "cell": {"a": 6.519, "b": 3.841, "c": 11.187, "beta": 90.39}, "sites": [["Zr", "2e", 0.0289, 0.25, 0.2102], ["Zr", "2e", 0.5308, 0.25, 0.1202], ["Zr", "2e", 0.6546, 0.25, 0.421], ["Rh", "2e", 0.0107, 0.25, 0.5916], ["Rh", "2e", 0.1473, 0.25, 0.9591], ["Rh", "2e", 0.6305, 0.25, 0.7061], ["P", "2e", 0.2394, 0.25, 0.417], ["P", "2e", 0.2659, 0.25, 0.7502], ["P", "2e", 0.759, 0.25, 0.9171]]}}, "notes_on_the_results": {"notes": ["Through its 5 P, Zr1 shares edges with 5 Zr and 7 Rh, and corners with 11 Zr (Zr–P–Zr 121 to 139°) and 5 Rh. Through its 5 P, Zr2 shares edges with 7 Zr and 5 Rh, and corners with 8 Zr (Zr–P–Zr 135 to 140°) and 8 Rh. Through its 5 P, Zr3 shares edges with 6 Zr and 6 Rh, and corners with 7 Zr (Zr–P–Zr 121 to 140°) and 9 Rh. Through its 4 P, Rh1 shares edges with 5 Zr and 3 Rh, and corners with 8 Zr and 8 Rh (Rh–P–Rh 100 to 141°). Through its 4 P, Rh2 shares edges with 6 Zr and 2 Rh, and corners with 9 Zr and 7 Rh (Rh–P–Rh 103 to 128°). Through its 4 P, Rh3 shares edges with 7 Zr and 1 Rh, and corners with 5 Zr and 11 Rh (Rh–P–Rh 99 to 141°).", "The crystal lies 19 meV per atom above another structure of this formula, one from the Materials Project in space group Pnma. That structure has a formation energy of −1.395 eV per atom and 15.3 Å³ per atom, and is listed with 12 atoms in its primitive cell. On its own mesh of k-points, that structure's gap is zero in r²SCAN. The Materials Project or the COD lists a sample in that space group.", "No lower state came from starting with parallel spins.", "It has no gap, as the valence and conduction bands overlap, by at least 0.68 eV."]}, "run_times": {"relaxation_and_ground_state": ["The learned potential PET-MAD, first guess at the structure, which DFT may not use (18 atoms): 17 s on 4 vCPUs (Intel Xeon).", "r²SCAN single point, 2 runs (18 atoms): 19 s (112 k-points, light settings) and 23 s (30 k-points, spin-polarised) on 4 vCPUs (Intel Xeon).", "r²SCAN single point, 3 runs (18 atoms): from 20 s (336 k-points) to 24 s (112 k-points, spin-polarised, light settings) on 16 vCPUs (Intel Xeon), summing to 64 s.", "r²SCAN relaxation (18 atoms, 144 k-points, 6 steps): 26 s on 16 vCPUs (Intel Xeon).", "r²SCAN single point with band energies, 3 runs (18 atoms, 162 k-points): from 15 s (bands at 25 k-points) to 31 s (bands at 232 k-points) on 16 vCPUs (Intel Xeon), summing to 66 s.", "Together these used 46 vCPU-minutes."]}}